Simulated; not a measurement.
{"formula": "Ti2GaC", "space_group": "P6_3/mmc", "property": "barrier to an atom's migration", "of": {"atom": "Ti", "mechanism": "vacancy", "path": "the easiest"}, "method": {"name": "r²SCAN in a supercell, on paths from nudged elastic bands in the learned potential PET-MAD", "program": "The DFT code, with UPET 0.3.1 and ASE 3.30 for the paths"}, "notes": ["The barrier is the least energy, above the lowest form of one isolated vacancy, at which the hops that were found join into an endless path. The energy to make the vacancy, its binding to other defects, and zero-point motion are left out.", "The supercell has 72 atoms and repeats every 9.2 Å, with the crystal's lattice held. The vacancy is neutral, since the crystal is a metal.", "The potential's own values and the size corrections come from structures that the learned potential PET-MAD relaxed and DFT didn't. The potential was trained on r²SCAN.", "Only hops between Ti's own sites were tried, though in an alloy a path through another element's may be lower.", "Each energy has its own size correction, for the strain between the defect and its periodic copies, which the potential finds in a cell of 288 atoms.", "The limiting hop is that of DFT's path, and needn't be the one that sets the potential's own barrier.", "Fixed settings of the search for hops, unless a run says otherwise: BFGS relaxes the defect's forms to 0.015 eV/Å or for 150 steps, whichever comes first. A band starts with 5 to 9 images between its ends, and has springs of 1 eV/Å² and the improved tangent. FIRE moves it to 0.3 eV/Å or for 25 steps, and then, with its top image climbing and looser limits for the others, to 0.04 eV/Å or for 80 steps. A band that passes a resting place is split there. A top image that hasn't settled is then moved on its own, by BFGS. A hop is given up if its ends relax to other places, if over 0.12 eV/Å is left on its top image, or if an atom jumps over 2.2 Å between images. In a larger cell BFGS relaxes each form and saddle to 0.01 eV/Å or for 110 steps, with a saddle kept from moving along its band. Any band still running 120 minutes into the search is stopped, and so is any relaxation at 180 minutes.", "Fixed settings of DFT's correction of a hop: it takes up to 10 quasi-Newton steps, which start from the potential's force constants and move no atom over 0.2 Å. They end once the next is predicted to change the energy by under 0.02 eV, or 0.06 after the last that is allowed, and that change is added. A saddle whose first forces reach 0.15 eV/Å (rms) is also tested by a step off it, if any step is left."], "caution": "Some of these results are doubtful; see the notes after them.", "structure": {"cell": {"a": 3.068, "c": 13.357}, "sites": [["Ti", "4f", "1/3", "2/3", 0.5855], ["Ga", "2c", "1/3", "2/3", 0.25], ["C", "2a", 0, 0, 0]], "relaxed_in": "r²SCAN", "starting_structure": "a calculated one from the Materials Project"}, "values": {"barrier_eV": 3.2, "path_crosses_the_crystal": "in the ab plane", "hops_calculated_in_DFT": [{"between": "two Ti sites", "length_Å": 2.89, "direction": "along ⟨2 −2 1⟩", "saddle_above_the_lowest_form_eV": 3.2}, {"between": "two Ti sites", "length_Å": 3.07, "direction": "along a", "saddle_above_the_lowest_form_eV": 3.24}], "neighbours_of_the_moving_atom": {"at_the_limiting_saddle": "2 C at 1.90 Å, 2 more C at 2.53 Å and 4 Ti at 2.71 Å", "nearest_other_atom_there": "Ga at 3.35 Å", "nearest_C_there_had_they_not_moved": "1.53 Å", "nearest_C_when_it_is_on_its_lattice_site": "3 at 2.11 Å"}, "size_correction_in_the_barrier_eV": -0.12, "by_the_learned_potential_alone": {"barrier_eV": 3.18, "energies_along_the_limiting_hop_without_size_correction_eV": [0.0, 0.77, 2.7, 3.43, 2.56, 0.71, 0.02], "limiting_hop_bows_by_Å": 0.0}}, "ground_state": {"method": "r²SCAN", "program": "dft", "energy_above_hull_meV_per_atom": 0, "magnetic_order": "none"}, "notes_on_the_results": {"notes": ["On the potential's vacancy and saddle, r²SCAN found forces of 0.13 eV/Å (rms). Relaxing them in r²SCAN moved atoms by up to 0.12 Å. That took 2 steps for the vacancy and 2 steps for the saddle.", "No barrier is given for all three directions, since the lowest path that was found between Ti's own sites needs a hop of 4.40 Å, while Ga's lie 2.82 Å from them, so that a cycle of jumps through those, which isn't tried, may be lower.", "The potential's own barrier is rough, as any over 3 eV is, since a potential learns few cells that are so squeezed.", "In the supercell the potential has 3.25 eV for the saddle that limits its own easiest path, and on the same structures, with no atom moved, a second potential, PET-OMat, has 3.20 eV.", "The search follows a limited number of forms and hops, and can miss a lower path. Of 5 candidate hops, 3 were followed to a saddle."]}, "run_times": {"this_property": ["The learned potential PET-MAD, relaxations and nudged elastic bands for a vacancy's hops (71 atoms, at least 3 paths, minima and saddles relaxed again with 287 atoms): 2.0 min on 16 vCPUs (Intel Xeon).", "The learned potential PET-MAD, finite-difference Hessian to precondition DFT's steps, 3 runs (71 atoms): 47 to 75 s each on 4 vCPUs (AMD EPYC), summing to 3.1 min.", "r²SCAN single point, 9 runs (71 atoms, 75 k-points): 53 s to 3.0 min each on 16 vCPUs (AMD EPYC), summing to 15 min.", "Together these used 4.6 vCPU-hours."]}}